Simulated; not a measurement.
{"material": "amorphous SiO₂/largely crystalline HfO₂ with an oxide layer of 50% Sc and 50% Tc", "family": "dipole layers between amorphous silica and largely crystalline hafnia", "design": {"dopant": "Sc", "codopant": "Tc", "share": 50}, "added_cations_1e14_per_cm2": {"Sc": 3.63, "Tc": 3.63}, "method": "Learned potentials made this structure. NEP89 quenched the two films, and PET-MAD relaxed them, and then, with every mass set to 25 u, melted the middle of the stack at 5000 K, held it at 3200 K for 4.5 ps, cooled it to 1400 K in 9 ps and then to 100 K, and relaxed it. r²SCAN at 500 eV (PAW, Γ point, dipole correction) then relaxed it for up to 12 steps, towards 0.12 eV/Å. Atoms tagged 0 stayed where the potentials put them, and those tagged 2 moved as one body. The undoped stacks' and crystalline oxides' values were calculated beforehand in the DFT code, with the same PAW files. A threshold shift is the vacuum step of a blank, which is the same stack with a layer of HfO₂, less this stack's. In trials with Tc alone, no chain of bonds joined the silica to the hafnia in 8 of 11 cells. The shift of such a cell is that of two separate faces with the oxide between them, and not of a bonded gate stack.", "check_against_measurements": "This method missed its check: for six elements, differences between mean shifts were 0.32 V off, where 0.25 was allowed and predicting no change gives 0.44. That supports a large change's direction, and not its size. The other quantities are unchecked. Measured with Sc alone, in other stacks: −0.05 V for a whole film of its oxide, with fixed charge taken out (Adachi et al., ECS Transactions 11(4), 157, 2007). No measured shift was compared for Tc.", "limits": "There is no silicon channel, gate metal or fixed charge, and the layer was put at the interface by hand. The potentials have no explicit long-range electrostatics. PET-MAD's energies favour large dipoles more than r²SCAN's do, so it probably exaggerates differences between layers. The slab's free faces can set its gap. The melt's height is fixed by an assumed volume for each oxide, which the added thickness mostly repeats.", "note": "This is one small glass. Its step scatters from glass to glass by 0.6 to 1.2 V, depending on the layer, so only the mean of many is a prediction. A state's shares are as the DFT code divides it among the atoms, and another division would give other shares.", "zero_of_the_shifts": "The blank only adds HfO₂ to HfO₂, which should shift nothing, yet its vacuum step lies 0.26 ± 0.05 V from that of the stack with no layer, for an unknown cause. So the zero of these shifts is unsure by about that much, and those from the blank were mostly more negative than the measured ones. This layer's mean shift is negative from the blank and positive from the stack with no layer, so the calculation doesn't show which way it moves a threshold.", "threshold_shift_of_all_cells_V": {"mean": -0.241, "standard_error": 0.084, "cells": 105, "mean_from_the_stack_with_no_layer": 0.039}, "r2SCAN": {"vacuum_step_hafnia_less_silica_eV": -0.984, "slab_gap_eV": 1.586, "highest_filled_state_shares": {"O": 0.95, "Si": 0.0, "Hf": 0.05, "Sc": 0.0, "Tc": 0.0}, "lowest_empty_state_shares": {"O": 0.47, "Si": 0.02, "Hf": 0.01, "Sc": 0.0, "Tc": 0.51}, "threshold_shift_V": 0.068, "largest_force_left_eV_per_angstrom": 0.317, "dopants": {"Sc": {"effective_coordination_number": 4.71, "oxygen_bond_angstrom": 2.069, "share_of_its_oxygens_on_Si": 0.33, "share_of_its_oxygens_on_Hf": 0.67}, "Tc": {"effective_coordination_number": 4.03, "oxygen_bond_angstrom": 1.737, "share_of_its_oxygens_on_Si": 0.18, "share_of_its_oxygens_on_Hf": 0.35}}, "Si_O_Si_bridges": 43, "oxygens_on_one_Si": 10, "O_O_bonds": 0}, "structure_from_the_learned_potentials": {"cell_angstrom": [10.5, 10.5, 31.0], "elements": "O O O O O O O O O O Si O O Si O Si O Si Si Si O O Si O Si Si O O O O O O O O O Si Si Si Si O O O O Si Si Si Si O O O O O O Si O Si Si Si O Si Si O O O Si O O O O O O O O O Hf O O Hf O O O O Hf Hf O Hf Hf O O O O O O O Hf Hf Hf O O O Hf O O O O Hf O O O O O Hf Hf O O O O Hf O O O Hf Hf O O Hf Hf O O O Hf O Hf O O Hf Hf O Hf O Hf O O O O Sc Tc O O O O Tc Tc O O O O Sc O Sc Sc O O Tc O O O O O O O O", "tags": "1111110101100110011011001100011111101000000011001010110101000101010000002122121222221111211211111221122111122212122222112121221122222111112122111111111111111111111111111111", "positions_angstrom": [[2.727, 6.04, 13.145], [1.658, 9.897, 19.823], [8.326, 9.506, 10.191], [10.384, 0.093, 11.208], [10.254, 4.304, 10.791], [2.224, 6.016, 15.756], [4.453, 9.65, 7.022], [1.697, 0.454, 13.446], [8.537, 1.467, 6.574], [1.64, 8.397, 13.27], [3.448, 5.297, 11.894], [7.376, 3.233, 5.261], [0.946, 4.693, 7.263], [5.663, 4.901, 13.68], [5.952, 10.464, 10.818], [6.876, 3.673, 9.184], [5.668, 2.308, 6.786], [7.331, 9.838, 11.447], [1.234, 3.598, 10.658], [7.638, 4.477, 6.302], [7.618, 4.561, 10.279], [6.958, 2.114, 9.662], [7.037, 1.801, 6.046], [3.736, 7.984, 9.081], [1.216, 2.027, 13.345], [9.784, 10.072, 9.772], [4.227, 7.091, 6.675], [0.634, 2.072, 6.854], [2.06, 8.692, 7.156], [1.749, 2.775, 14.631], [6.633, 6.001, 12.903], [4.193, 6.338, 10.955], [8.005, 0.561, 12.296], [1.566, 2.566, 11.855], [8.671, 6.562, 11.264], [10.15, 5.696, 7.286], [7.235, 7.104, 11.877], [1.544, 3.213, 7.592], [5.978, 0.838, 9.433], [6.539, 0.26, 5.669], [0.088, 8.867, 8.988], [5.784, 6.479, 8.651], [7.687, 3.846, 7.8], [4.573, 2.698, 7.912], [4.256, 3.793, 18.231], [4.944, 7.161, 9.843], [0.469, 8.68, 7.406], [9.09, 5.178, 6.161], [6.219, 7.675, 10.711], [5.279, 3.87, 8.826], [7.426, 8.598, 12.529], [10.352, 9.984, 6.63], [2.357, 4.724, 10.876], [9.58, 0.51, 12.578], [9.738, 0.863, 8.761], [3.27, 6.378, 14.63], [5.798, 6.813, 7.044], [9.074, 5.314, 10.283], [4.536, 1.378, 8.868], [9.944, 0.983, 7.16], [3.575, 8.362, 7.492], [6.345, 3.731, 14.52], [6.461, 5.6, 6.215], [10.073, 1.877, 13.261], [6.073, 9.755, 6.885], [3.967, 2.975, 16.818], [9.519, 5.755, 8.78], [6.605, 8.215, 6.733], [3.15, 3.108, 7.251], [6.627, 10.364, 8.301], [1.504, 2.949, 9.18], [10.481, 7.232, 6.889], [4.723, 1.401, 23.922], [8.492, 10.492, 15.9], [1.22, 8.122, 25.311], [1.218, 9.376, 23.728], [4.367, 7.796, 20.503], [6.469, 5.538, 24.211], [1.288, 2.282, 20.069], [1.223, 6.65, 23.924], [6.469, 4.163, 25.681], [8.216, 9.378, 23.729], [9.97, 5.539, 24.211], [4.722, 2.87, 25.313], [6.423, 2.934, 21.321], [1.276, 3.766, 21.628], [1.647, 9.433, 17.826], [10.025, 5.374, 22.145], [8.22, 6.653, 23.921], [6.408, 5.409, 22.112], [7.969, 4.451, 16.712], [1.223, 4.125, 23.731], [6.488, 0.153, 22.182], [4.92, 0.388, 20.063], [2.928, 6.411, 20.102], [1.006, 9.265, 21.586], [2.938, 1.123, 20.109], [2.972, 1.723, 25.739], [2.97, 4.164, 25.69], [9.648, 1.474, 17.973], [8.204, 4.122, 21.494], [9.965, 1.724, 25.739], [2.972, 6.974, 25.739], [2.923, 5.22, 21.96], [4.759, 0.205, 15.353], [6.337, 6.583, 20.424], [3.247, 5.068, 18.321], [6.47, 9.414, 25.687], [8.22, 1.406, 23.913], [4.72, 6.653, 23.92], [2.98, 10.312, 21.939], [9.968, 0.288, 24.212], [4.628, 3.87, 21.624], [6.469, 6.972, 25.738], [9.97, 6.974, 25.737], [4.726, 9.377, 23.726], [4.717, 4.126, 23.73], [2.97, 0.288, 24.211], [4.209, 2.798, 19.551], [6.112, 8.419, 15.944], [1.219, 1.401, 23.928], [4.94, 9.512, 21.512], [4.722, 8.122, 25.311], [1.773, 10.482, 15.893], [2.97, 9.415, 25.68], [8.22, 2.872, 25.307], [6.6, 1.941, 19.476], [3.621, 8.058, 14.72], [8.22, 4.13, 23.726], [6.475, 1.721, 25.736], [8.219, 8.123, 25.312], [9.968, 4.166, 25.683], [6.472, 0.286, 24.211], [1.038, 4.986, 19.943], [10.026, 0.118, 22.131], [10.205, 2.973, 19.071], [8.255, 9.814, 21.477], [8.226, 5.819, 20.36], [1.22, 2.874, 25.316], [1.876, 7.385, 18.501], [2.971, 5.536, 24.216], [9.965, 9.415, 25.684], [6.76, 8.359, 21.195], [9.671, 8.438, 20.884], [8.332, 7.009, 15.941], [2.098, 2.138, 16.495], [4.599, 9.095, 15.84], [6.878, 6.596, 18.27], [7.432, 9.341, 18.062], [9.858, 9.817, 13.731], [0.885, 3.562, 17.477], [8.218, 6.037, 17.291], [1.007, 9.443, 14.394], [3.041, 2.608, 21.798], [1.53, 7.387, 21.232], [4.775, 5.304, 20.193], [0.694, 8.408, 15.761], [6.156, 2.943, 16.34], [4.602, 4.341, 12.542], [1.459, 5.565, 17.482], [10.187, 6.524, 20.532], [3.79, 8.973, 17.368], [2.504, 0.845, 18.084], [8.585, 10.475, 17.569], [10.078, 9.491, 17.894], [6.951, 1.47, 17.499], [5.872, 3.892, 18.089], [9.801, 6.08, 18.086], [4.757, 5.75, 14.773], [9.884, 3.039, 21.303], [8.192, 3.287, 19.491], [7.952, 0.526, 19.917]]}, "structure_after_r2SCAN": {"cell_angstrom": [10.5, 10.5, 31.0], "elements": "O O O O O O O O O O Si O O Si O Si O Si Si Si O O Si O Si Si O O O O O O O O O Si Si Si Si O O O O Si Si Si Si O O O O O O Si O Si Si Si O Si Si O O O Si O O O O O O O O O Hf O O Hf O O O O Hf Hf O Hf Hf O O O O O O O Hf Hf Hf O O O Hf O O O O Hf O O O O O Hf Hf O O O O Hf O O O Hf Hf O O Hf Hf O O O Hf O Hf O O Hf Hf O Hf O Hf O O O O Sc Tc O O O O Tc Tc O O O O Sc O Sc Sc O O Tc O O O O O O O O", "tags": "1111110101100110011011001100011111101000000011001010110101000101010000002122121222221111211211111221122111122212122222112121221122222111112122111111111111111111111111111111", "positions_angstrom": [[2.977, 6.234, 13.045], [2.031, 10.522, 19.659], [8.334, 9.538, 10.201], [10.413, 0.108, 11.196], [10.193, 4.284, 10.778], [2.54, 6.556, 15.638], [4.453, 9.65, 7.022], [1.789, 0.572, 13.398], [8.537, 1.467, 6.574], [2.048, 8.587, 13.704], [3.475, 5.278, 11.837], [7.376, 3.233, 5.261], [0.946, 4.693, 7.263], [5.73, 4.834, 13.505], [5.975, 10.505, 10.839], [6.876, 3.673, 9.184], [5.668, 2.308, 6.786], [7.354, 9.884, 11.464], [1.185, 3.621, 10.635], [7.638, 4.477, 6.302], [7.594, 4.578, 10.275], [6.966, 2.113, 9.645], [7.037, 1.801, 6.046], [3.736, 7.984, 9.081], [1.261, 2.128, 13.292], [9.798, 10.081, 9.774], [4.227, 7.091, 6.675], [0.634, 2.072, 6.854], [2.06, 8.692, 7.156], [1.851, 3.011, 14.46], [6.607, 6.007, 12.757], [4.267, 6.12, 10.763], [8.061, 0.562, 12.342], [1.538, 2.534, 11.756], [8.656, 6.615, 11.195], [10.15, 5.696, 7.286], [7.218, 7.151, 11.805], [1.544, 3.213, 7.592], [5.978, 0.838, 9.433], [6.539, 0.26, 5.669], [0.088, 8.867, 8.988], [5.784, 6.479, 8.651], [7.687, 3.846, 7.8], [4.573, 2.698, 7.912], [4.636, 4.322, 17.993], [4.939, 7.157, 9.815], [0.469, 8.68, 7.406], [9.09, 5.178, 6.161], [6.148, 7.747, 10.707], [5.279, 3.87, 8.826], [7.419, 8.615, 12.51], [10.352, 9.984, 6.63], [2.223, 4.796, 10.968], [9.645, 0.517, 12.587], [9.738, 0.863, 8.761], [3.614, 6.57, 14.488], [5.798, 6.813, 7.044], [9.047, 5.326, 10.27], [4.536, 1.378, 8.868], [9.944, 0.983, 7.16], [3.575, 8.362, 7.492], [6.566, 3.684, 14.21], [6.461, 5.6, 6.215], [10.126, 1.889, 13.279], [6.073, 9.755, 6.885], [4.29, 3.442, 16.642], [9.519, 5.755, 8.78], [6.605, 8.215, 6.733], [3.15, 3.108, 7.251], [6.627, 10.364, 8.301], [1.504, 2.949, 9.18], [10.481, 7.232, 6.889], [5.175, 2.057, 23.682], [8.89, 10.836, 15.903], [1.672, 8.778, 25.071], [1.67, 10.032, 23.488], [4.818, 8.434, 20.246], [6.921, 6.193, 23.971], [1.726, 2.911, 19.841], [1.675, 7.306, 23.684], [6.921, 4.819, 25.441], [8.668, 10.034, 23.488], [10.422, 6.195, 23.971], [5.174, 3.526, 25.073], [6.853, 3.568, 21.113], [1.693, 4.395, 21.384], [1.954, 9.927, 17.73], [10.49, 5.988, 21.891], [8.672, 7.309, 23.681], [6.866, 6.063, 21.867], [8.234, 4.865, 16.291], [1.675, 4.781, 23.491], [6.935, 0.802, 21.937], [5.349, 1.022, 19.841], [3.39, 7.017, 19.907], [1.425, 9.858, 21.412], [3.34, 1.718, 19.908], [3.424, 2.379, 25.499], [3.422, 4.82, 25.45], [10.053, 1.951, 17.767], [8.64, 4.772, 21.249], [10.417, 2.38, 25.498], [3.424, 7.63, 25.499], [3.376, 5.858, 21.724], [4.917, 0.407, 14.802], [6.786, 7.22, 20.186], [3.691, 5.639, 18.084], [6.922, 10.07, 25.446], [8.672, 2.062, 23.673], [5.172, 7.309, 23.68], [3.428, 10.946, 21.709], [10.42, 0.944, 23.972], [5.053, 4.494, 21.4], [6.921, 7.628, 25.498], [10.422, 7.63, 25.497], [5.178, 10.033, 23.486], [5.169, 4.781, 23.49], [3.422, 0.944, 23.971], [4.597, 3.406, 19.365], [6.556, 9.048, 15.919], [1.671, 2.057, 23.688], [5.394, 10.137, 21.287], [5.174, 8.778, 25.071], [1.835, 10.917, 15.84], [3.422, 10.071, 25.44], [8.672, 3.528, 25.067], [6.963, 2.569, 19.273], [4.392, 8.091, 14.396], [8.672, 4.786, 23.485], [6.927, 2.377, 25.496], [8.671, 8.778, 25.072], [10.42, 4.822, 25.442], [6.924, 0.941, 23.97], [1.514, 5.629, 19.703], [10.461, 0.766, 21.892], [10.56, 3.457, 18.854], [8.695, 10.44, 21.276], [8.68, 6.482, 20.127], [1.672, 3.53, 25.075], [2.197, 7.936, 18.366], [3.423, 6.192, 23.976], [10.417, 10.071, 25.444], [7.194, 8.985, 20.998], [10.103, 9.021, 20.78], [8.689, 7.455, 15.644], [2.398, 2.601, 16.351], [4.975, 9.381, 15.508], [7.278, 6.996, 17.975], [7.74, 9.803, 18.086], [10.015, 9.797, 13.682], [1.272, 4.07, 17.303], [8.555, 6.419, 16.942], [1.128, 9.7, 14.522], [3.46, 3.25, 21.601], [1.993, 8.008, 21.027], [5.239, 5.925, 19.958], [0.816, 8.782, 15.972], [6.528, 3.311, 16.14], [4.582, 4.262, 12.471], [1.819, 6.064, 17.38], [10.652, 7.157, 20.291], [3.994, 9.342, 16.93], [2.933, 1.324, 17.872], [8.915, 10.915, 17.576], [10.371, 9.97, 18.028], [7.326, 1.916, 17.347], [6.263, 4.331, 17.864], [10.112, 6.411, 17.765], [4.912, 5.617, 14.709], [10.297, 3.644, 21.068], [8.586, 3.929, 19.252], [8.389, 1.153, 19.679]]}, "run_times": ["melt and quench of 2 cells with the learned potential PET-MAD, 64 runs (172 atoms): 2,296 to 7,483 s each on 4 vCPUs (AMD EPYC, Intel Xeon).", "r²SCAN relaxation, 128 runs (172 atoms): 174 to 1,281 s each on 16 vCPUs (AMD EPYC, Intel Xeon).", "HSE06 single point, 4 runs (172 atoms): 741 to 2,002 s each on 16 vCPUs (AMD EPYC, Intel Xeon)."]}